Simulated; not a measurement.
{"material": "amorphous Fe₈₃B₁₀Ni₇", "nominal_atomic_percent": {"B": 10.0, "Fe": 83.0, "Ni": 7.0}, "how_its_cells_were_made": "The learned potential PET-OMat-S 1.0 cooled 4 melts of about 100 atoms (starting temperature 2600 K) at 71 to 72 K/ps, with its pressure corrected to DFT's, to 45% of their starting temperature, and then to 300 K in a few ps. VASP, in r²SCAN at one k-point, with collinear spin from a ferromagnetic start, then relaxed each glass's atoms and volume at 0 K. So fast a quench leaves more disorder than a real glass has, and the composition may really crystallise or unmix.", "cell": "Number 3 of 4. One cell's values scatter about the glass's.", "atoms_in_the_cell": {"B": 10, "Fe": 83, "Ni": 7}, "structure": {"method": "A learned potential's quench, relaxed in r²SCAN by VASP.", "cubic_cell_side_angstrom": 10.411, "positions_angstrom": {"B": [[3.33, 3.34, 0.21], [10.0, 8.34, 10.27], [8.32, 6.34, 5.01], [7.1, 4.99, 4.48], [8.69, 3.94, 10.29], [2.42, 7.22, 10.19], [8.98, 6.21, 1.81], [6.17, 0.98, 8.89], [3.21, 9.29, 6.61], [0.85, 8.07, 4.69]], "Fe": [[1.72, 6.11, 8.51], [4.64, 5.11, 4.55], [2.54, 8.68, 8.47], [1.71, 2.3, 9.57], [2.92, 8.89, 4.51], [6.09, 3.59, 5.69], [2.22, 3.93, 4.43], [9.89, 3.47, 5.81], [9.94, 5.65, 7.47], [9.81, 2.07, 0.13], [7.91, 2.81, 4.29], [7.79, 7.09, 7.53], [9.53, 7.32, 3.45], [3.07, 7.29, 1.81], [9.15, 6.22, 9.81], [0.42, 4.28, 9.53], [6.9, 9.99, 7.28], [2.38, 5.23, 0.4], [5.13, 6.16, 1.71], [6.87, 2.6, 10.38], [10.03, 4.55, 1.3], [4.03, 7.23, 6.19], [3.29, 4.11, 8.62], [5.13, 4.41, 10.38], [8.13, 7.88, 0.96], [7.42, 5.15, 1.02], [8.9, 4.86, 3.47], [1.07, 0.79, 1.45], [1.09, 0.18, 3.85], [5.51, 7.93, 7.89], [1.72, 7.49, 6.44], [1.09, 9.84, 6.3], [7.16, 6.67, 3.1], [4.04, 6.42, 9.2], [6.61, 1.45, 2.49], [3.41, 0.65, 5.34], [6.21, 3.08, 8.07], [2.91, 0.35, 10.19], [7.99, 4.73, 6.44], [4.85, 2.43, 4.1], [1.57, 8.92, 0.36], [5.08, 10.35, 3.53], [1.62, 3.12, 1.45], [3.74, 3.1, 6.38], [7.9, 1.97, 6.7], [0.33, 5.68, 5.09], [5.3, 0.4, 0.55], [4.14, 8.58, 10.28], [7.9, 0.26, 0.73], [5.33, 1.33, 6.65], [1.32, 3.71, 7.27], [0.36, 10.36, 9.32], [0.49, 6.88, 0.91], [6.18, 4.01, 2.73], [9.56, 9.44, 4.4], [1.18, 5.45, 2.74], [9.65, 1.19, 5.24], [7.18, 0.5, 4.84], [7.31, 4.98, 8.91], [5.71, 8.66, 1.62], [7.55, 9.32, 2.93], [5.21, 9.28, 5.71], [8.33, 2.97, 1.84], [0.14, 2.87, 3.4], [9.74, 7.69, 6.08], [2.69, 6.54, 4.17], [1.21, 8.41, 2.74], [9.08, 0.94, 2.9], [7.54, 8.4, 5.22], [5.18, 5.23, 7.4], [6.32, 6.91, 10.04], [3.23, 9.87, 2.11], [9.82, 9.45, 1.6], [6.25, 6.53, 5.67], [8.55, 8.88, 9.04], [4.5, 10.17, 8.28], [8.98, 3.37, 8.33], [6.45, 9.36, 9.63], [3.61, 4.38, 2.37], [4.43, 2.27, 1.54], [2.72, 1.77, 3.2], [0.02, 1.61, 7.61], [2.52, 1.02, 7.66]], "Ni": [[2.75, 5.31, 6.38], [4.99, 7.73, 3.76], [8.26, 0.93, 8.85], [1.46, 1.96, 5.53], [0.18, 7.99, 8.35], [4.39, 2.06, 9.3], [9.17, 9.92, 6.94]]}}, "density": {"method": "The volume that VASP's r²SCAN gave after the learned potential's quench.", "known_error": "Against 31 measured amorphous metals it was 3% high on average, and its root-mean-square error in a change was 9%.", "g_per_cm3": 7.59}}